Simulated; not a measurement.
{"formula": "Y2Pt3InAl4", "space_group": "P-4m2", "property": "plasma frequency and Fermi velocity", "method": {"name": "r²SCAN", "program": "The DFT code and BoltzTraP2 26.3.1", "known_error": "In our tests on 28 metals, its plasma frequencies missed the measured ones by 13% in the median and were mostly too high, most of all in the magnets Fe and FeSn, at 1.7 and 2.6 times the measured."}, "notes": ["BoltzTraP2 interpolated the bands from 693 irreducible k-points. The sums over the Fermi surface are at 300 K, without spin–orbit coupling. The plasma frequency is Drude's, unscreened. All electrons are taken to have one mean free path λ, which isn't calculated. Correlations that make electrons heavier are left out."], "values": {"plasma_frequency_eV": 4.77, "rms_fermi_velocity_1e5_m_per_s": 5.62, "resistivity_times_mean_free_path_1e-16_ohm_m2": 13.3, "lowest_plasma_frequency_eV": 2.92, "highest_plasma_frequency_eV": 5.46, "resistivity_times_mean_free_path_along_best_axis_1e-16_ohm_m2": 10.2, "resistivity_times_mean_free_path_along_worst_axis_1e-16_ohm_m2": 34.2}, "structure": {"cell": {"a": 4.208, "c": 10.784}, "sites": [["Y", "2g", 0, 0.5, 0.261], ["Pt", "1a", 0, 0, 0], ["Pt", "2g", 0, 0.5, 0.6281], ["In", "1b", 0.5, 0.5, 0], ["Al", "1c", 0.5, 0.5, 0.5], ["Al", "1d", 0, 0, 0.5], ["Al", "2g", 0, 0.5, 0.8512]], "relaxed_in": "r²SCAN", "starting_structure": "a calculated one from the Alexandria database"}, "ground_state": {"method": "r²SCAN", "program": "dft", "energy_above_hull_meV_per_atom": 73, "magnetic_order": "none"}, "notes_on_the_results": {"notes": ["The plasma frequency is 5.46 eV in the ab plane and 2.92 along c, with a root mean square of 4.77. On their own k-mesh, these sums have 0.53 states per eV and atom at the Fermi level.", "The resistivity times λ is 10.2 × 10⁻¹⁶ Ω m² in the ab plane and 34.2 along c, with a harmonic mean of 13.3."]}, "run_times": {"this_property": ["r²SCAN single point with band energies (10 atoms, 256 k-points, bands at 50 k-points): 23 s on 4 vCPUs (AMD EPYC).", "r²SCAN single point with band energies, 6 runs (10 atoms, 256 k-points): from 10 s (bands at 115 k-points) to 20 s (bands at 693 k-points) on 16 vCPUs (AMD EPYC), summing to 96 s.", "BoltzTraP2, band interpolation and Boltzmann transport, 4 runs (10 atoms, 7 bands): from 6 s (115 irreducible k-points) to 11 s (693 irreducible k-points) on 4 vCPUs (AMD EPYC), summing to 31 s.", "Together these used 29 vCPU-minutes."]}}